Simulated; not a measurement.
{"title": "Electromigration barriers: the Al adatom on PtAl2(111)", "crystal": {"formula": "PtAl2", "structure": "fluorite", "space group": "Fm-3m (225)", "r²SCAN conventional cell's edges in Å, and its angles": [5.906, 5.906, 5.906, 90.0, 90.0, 90.0]}, "face": "An ideal cut, bare and relaxed, with no search for a reconstruction or segregation. It has Al outermost. Of this plane's 3 ideal cuts it's the lowest in r²SCAN, at the exact composition. Of the 5 densest lattice planes that were compared, this has the lowest r²SCAN surface energy, as the mean of a cut's two sides. Those cuts are all between whole layers. A face with only part of its top layer wasn't among them, and can be lower.", "method": "Plane-wave PAW DFT, in a periodic slab of 81 atoms, 8.2 Å thick, with its lowest layers held, about 15 Å of vacuum and a dipole correction, at the perfect crystal's lattice at 0 K, with no spin–orbit coupling or zero-point energy. The learned potential PET-MAD proposed the starting structures, and gives none of the values. Structures and vibrations are r²SCAN's, without spin, with 0.25 eV of Gaussian smearing and k-points about 0.25 Å⁻¹ apart. Energies are single points on an interpolated mesh that is twice as fine, extrapolated from 0.15 eV of smearing to none, each with a search for lower electronic and magnetic states at 0.29 Å⁻¹. PBEsol and RPBE take those structures, scaled to their own volumes of the crystal. The smooth cutoff's middle is 570 eV in r²SCAN and 360 eV in the others.", "lab_check": "This method missed its lab check. The main method differed from 11 measured barriers of a metal's own adatom, on faces of Al, Cu, Ir, Rh and W, by 22% on average (9 too high), and gave no value for 1 more. Our limit for passing is 20%. Vacancies, formation energies and compounds' faces are unchecked.", "our_tests": "In r²SCAN, on pure metals, larger slabs moved 47 defects' easiest barriers on average by 5% of their mean size (0.29 eV at most, and 8 by over 10%), their formation energies by 10% (0.22 eV, and 22), and 39 activation energies by 4% (0.28 eV, and 7). Denser k-points moved barriers and activation energies by under 1% on average, and δD's prefactor by up to twofold. Compounds' faces weren't tested so. A search can miss a lower form or route. ", "about": "As this defect travels it carries 1 Al atom with it. A migration barrier is the highest saddle of the lowest route found on which the defect advances without end, over the lowest form that has the same atoms, which needn't lie on that route. How much it carries depends on its number too, so the activation energy adds its formation energy, with atoms taken from or given to the bulk. That is an effective energy at 300 °C, with the chemical potentials that the bulk's single defects set at the exact composition. δD is its number per area in equilibrium, with its vibrations' entropy, times its diffusion coefficient and an atom's volume, on a terrace with no steps or thermal expansion. Neither δD nor the activation energy is given where it forms for under 0.15 eV in this slab, since a face with so cheap a defect wouldn't stay as it was cut. Rates are from classical harmonic transition-state theory, with the forms in equilibrium with each other, and are poor for barriers under about 0.15 eV. All methods use r²SCAN's vibrations of all the free atoms, in which any mode under 0.4 THz counts as that, but for a saddle's unstable one. Diffusion is that of a walk on the listed hops. A hop with no prefactor of its own takes that of r²SCAN's limiting one, and a form with no vibrations of its own takes the entropy of r²SCAN's lowest. The walk's count of parallel paths can be threefold off. The temperatures stand for a working chip, an accelerated test and the hottest step in making its wiring, at zero pressure. The current's force isn't calculated here. Lengths are in Å, volumes in Å³, charges in e and moments in μB. Bader charges are rough, and are left out where the program found their basins unstable.", "search": {"about": "The potential tried the extra atom's hops, alone and in exchange with a neighbour. The defect could have at most two further misplaced atoms or empty sites, within about 5 Å, and no deeper than 1.6 Å. It sought no saddle over 7 eV. r²SCAN screened the likely hops by single points, and refined the lowest routes by climbing-image elastic bands.", "on the potential": {"forms": 3, "elastic bands": 31}, "in r²SCAN": {"single points": 6, "relaxations": 2, "elastic bands": 2}}, "supercell": [[-6.2638, 10.8492, 0.0], [-12.5275, 0.0, 0.0], [0.0, 0.0, 24.0]], "top layers of the clean face, in r²SCAN": {"Al": {"mean Bader charge": 1.91}, "Pt": {"mean Bader charge": -3.84}}, "forms, with energies over each method's lowest": [{"form": 1, "energy, eV": {"r²SCAN": 0.0, "PBEsol": 0.0, "RPBE": 0.0}, "in r²SCAN": {"parts": [{"part": "Al adatom", "height over the top": 1.04, "straight beneath": "Al, 2.6 down", "neighbours": {"Al": "1 at 2.62, 3 at 2.66", "Pt": "3 at 2.78"}, "Bader charge": 0.94}], "structure": {"elements, in order": "Al18Pt9Al37Pt18", "positions": [[-12.5275, 7.2328, 6.5], [-10.4396, 8.4382, 8.2048], [-10.4396, 3.6164, 6.5], [-8.3517, 4.8219, 8.2048], [-8.3517, 7.2328, 6.5], [-6.2638, 8.4382, 8.2048], [-8.3517, 0.0, 6.5], [-6.2638, 1.2055, 8.2048], [-6.2638, 3.6164, 6.5], [-4.1758, 4.8219, 8.2048], [-4.1758, 7.2328, 6.5], [-14.6155, 8.4382, 8.2048], [-4.1758, 0.0, 6.5], [-2.0879, 1.2055, 8.2048], [-2.0879, 3.6164, 6.5], [-12.5275, 4.8219, 8.2048], [0.0, 0.0, 6.5], [-10.4396, 1.2055, 8.2048], [-8.3517, 9.6437, 7.3524], [-6.2638, 6.0273, 7.3524], [-16.7034, 9.6437, 7.3524], [-4.1758, 2.4109, 7.3524], [-14.6155, 6.0273, 7.3524], [-12.5275, 9.6437, 7.3524], [-12.5275, 2.4109, 7.3524], [-10.4396, 6.0273, 7.3524], [-8.3517, 2.4109, 7.3524], [-8.3431, 9.649, 9.8873], [-12.5309, 7.2312, 11.5576], [-10.4405, 8.4382, 13.2795], [-8.3358, 9.6534, 14.6901], [-6.2724, 6.032, 9.8802], [-10.4402, 3.6166, 11.6293], [-8.3836, 4.7888, 13.3033], [-6.2692, 6.0299, 14.6592], [-16.7039, 9.6567, 9.8751], [-8.3494, 7.2311, 11.5578], [-6.2513, 8.4816, 13.3034], [-16.7049, 9.5455, 14.8389], [-4.1767, 2.4017, 9.8802], [-8.3522, -0.0002, 11.6289], [-6.309, 1.1951, 13.3034], [-4.1769, 2.4059, 14.659], [-14.6078, 6.0319, 9.8804], [-6.2639, 3.6167, 11.5442], [-4.1767, 4.8222, 13.261], [-14.6118, 6.0302, 14.6595], [-12.537, 9.6489, 9.8872], [-4.1764, 7.2321, 11.5447], [-14.6296, 8.4816, 13.3034], [-12.5452, 9.6534, 14.6899], [-12.517, 2.4044, 9.8751], [-4.1766, 0.0034, 11.5578], [-2.0451, 1.1956, 13.303], [-12.6138, 2.4604, 14.8382], [-10.4402, 6.0169, 9.8873], [-2.0892, 3.6167, 11.5446], [-12.4973, 4.7888, 13.3036], [-10.4405, 6.008, 14.6903], [-8.3634, 2.4046, 9.8751], [-0.0011, 0.0, 11.6288], [-10.4406, 1.2054, 13.1092], [-8.2675, 2.4599, 14.8385], [2.0859, 1.2051, 15.7333], [-10.44, 8.4384, 10.7302], [-12.5268, 7.2337, 14.067], [-8.3588, 4.8162, 10.749], [-10.4407, 3.5422, 14.2339], [-6.2625, 8.4467, 10.7492], [-8.3543, 7.2337, 14.0672], [-6.2727, 1.2027, 10.7491], [-8.4171, 0.0368, 14.2333], [-4.1765, 4.8219, 10.7221], [-6.2542, 3.6224, 14.0595], [-14.6178, 8.4467, 10.749], [-4.1767, 7.2209, 14.0602], [-2.0807, 1.2029, 10.7488], [-4.1769, -0.0018, 14.0671], [-12.5215, 4.8158, 10.7494], [-2.0994, 3.6228, 14.06], [-10.4405, 1.2055, 10.6914], [0.0634, 0.0377, 14.2326]]}}}], "hops, with energies likewise": [{"hop": 1, "from form": 1, "to form": 1, "moves": ["Al goes 4.18 Å"], "saddle, eV": {"r²SCAN": 0.95, "PBEsol": 0.93, "RPBE": 0.77}, "r²SCAN Vineyard prefactor from form 1, THz": 11.0}], "directions": {"in any direction": {"the hops in one period of r²SCAN's route, each in some orientation and sense": [1], "limiting hop": {"r²SCAN": 1, "PBEsol": 1, "RPBE": 1}, "migration barrier, eV": {"r²SCAN": 0.95, "PBEsol": 0.93, "RPBE": 0.77, "spread": "0.18 eV, or 21% of their mean size"}, "activation energy, with its formation, eV": {"r²SCAN": 1.27, "PBEsol": 1.19, "RPBE": 1.14, "spread": "0.13 eV, or 11% of their mean size"}, "rates": {"r²SCAN unstable mode, i THz": 2.2, "r²SCAN Vineyard prefactor from form 1, in the fixed cell, THz": 11.0, "log10 of the passages over one such saddle each way, per second, over the number of defects in the lowest form": {"100 °C": {"r²SCAN": 0.2, "PBEsol": 0.5, "RPBE": 2.7, "spread": 2.5}, "300 °C": {"r²SCAN": 4.7, "PBEsol": 4.9, "RPBE": 6.3, "spread": 1.6}, "400 °C": {"r²SCAN": 5.9, "PBEsol": 6.1, "RPBE": 7.3, "spread": 1.4}}}, "log10 of the defect's own diffusion coefficient at 300 °C, in cm²/s": {"r²SCAN": -9.9, "PBEsol": -9.7, "RPBE": -8.3}, "log10 of δD, in cm³/s": {"100 °C": {"r²SCAN": -26.0, "PBEsol": -25.0, "RPBE": -24.3, "spread": 1.7}, "300 °C": {"r²SCAN": -20.1, "PBEsol": -19.4, "RPBE": -18.9, "spread": 1.2}, "400 °C": {"r²SCAN": -18.4, "PBEsol": -17.8, "RPBE": -17.4, "spread": 1.0}}, "limiting saddle, in r²SCAN": {"moving atoms": [{"element": "Al", "off the straight line": 1.2, "neighbours": {"Pt": "1 at 2.41", "Al": "1 at 2.77, 2 at 3.25"}, "Bader charge": 0.75}], "structure": {"elements, in order": "Al18Pt9Al37Pt18", "positions": [[-12.5275, 7.2328, 6.5], [-10.4396, 8.4382, 8.2048], [-10.4396, 3.6164, 6.5], [-8.3517, 4.8219, 8.2048], [-8.3517, 7.2328, 6.5], [-6.2638, 8.4382, 8.2048], [-8.3517, 0.0, 6.5], [-6.2638, 1.2055, 8.2048], [-6.2638, 3.6164, 6.5], [-4.1758, 4.8219, 8.2048], [-4.1758, 7.2328, 6.5], [-14.6155, 8.4382, 8.2048], [-4.1758, 0.0, 6.5], [-2.0879, 1.2055, 8.2048], [-2.0879, 3.6164, 6.5], [-12.5275, 4.8219, 8.2048], [0.0, 0.0, 6.5], [-10.4396, 1.2055, 8.2048], [-8.3517, 9.6437, 7.3524], [-6.2638, 6.0273, 7.3524], [-16.7034, 9.6437, 7.3524], [-4.1758, 2.4109, 7.3524], [-14.6155, 6.0273, 7.3524], [-12.5275, 9.6437, 7.3524], [-12.5275, 2.4109, 7.3524], [-10.4396, 6.0273, 7.3524], [-8.3517, 2.4109, 7.3524], [-8.3486, 9.6419, 9.8788], [-12.5249, 7.2299, 11.554], [-10.4383, 8.4333, 13.2749], [-8.3539, 9.6449, 14.6867], [-6.2709, 6.0222, 9.8809], [-10.4406, 3.6169, 11.5767], [-8.3713, 4.7989, 13.2934], [-6.2722, 6.0207, 14.6902], [-16.7025, 9.6524, 9.8809], [-8.3512, 7.2222, 11.5624], [-6.2631, 8.4378, 13.288], [-16.7019, 9.6542, 14.6902], [-4.1728, 2.4094, 9.8768], [-8.3535, 0.0064, 11.5592], [-6.2713, 1.2098, 13.2685], [-4.1769, 2.4077, 14.6815], [-14.6118, 6.0252, 9.88], [-6.2703, 3.6147, 11.5591], [-4.1758, 4.8235, 13.2845], [-14.6082, 6.0231, 14.6904], [-12.5247, 9.6418, 9.8768], [-4.1744, 7.2319, 11.5575], [-14.6169, 8.4373, 13.2845], [-12.5253, 9.6461, 14.6816], [-12.5214, 2.4114, 9.8779], [-4.1731, -0.0016, 11.5485], [-2.083, 1.2067, 13.275], [-12.5716, 2.3867, 14.7485], [-10.437, 6.0217, 9.8779], [-2.0841, 3.6156, 11.5539], [-12.518, 4.8163, 13.2808], [-10.4407, 6.0776, 14.7485], [-8.3514, 2.4107, 9.8753], [0.0094, 0.0048, 11.5625], [-10.4296, 1.2338, 13.2934], [-8.2623, 2.3593, 14.8312], [2.4202, 3.4247, 16.6024], [-10.4357, 8.4342, 10.7357], [-12.5261, 7.2311, 14.0743], [-8.3579, 4.8133, 10.7461], [-10.4574, 3.6266, 14.2313], [-6.2614, 8.4369, 10.743], [-8.3537, 7.2288, 14.0832], [-6.257, 1.2015, 10.7304], [-8.3527, 0.0019, 14.0774], [-4.1761, 4.8212, 10.7392], [-6.266, 3.6162, 14.0773], [-14.6151, 8.4387, 10.7392], [-4.1764, 7.233, 14.0805], [-2.0825, 1.2041, 10.7358], [-4.1755, -0.0003, 14.0693], [-12.5233, 4.8194, 10.7408], [-2.0858, 3.6159, 14.0743], [-10.4353, 1.215, 10.7461], [0.0024, 0.0036, 14.0832]]}}}}, "for reference, copper's adatom on (111), calculated alike": {"migration barrier, eV": {"r²SCAN": 0.05, "PBEsol": 0.05, "RPBE": 0.05}, "activation energy, with its formation, eV": {"r²SCAN": 0.94, "PBEsol": 0.99, "RPBE": 0.75}}, "run_times": ["r²SCAN relaxation of the crystal, and its stresses in each functional, in the DFT code (3 atoms): 39 s on 16 vCPUs (AMD EPYC).", "r²SCAN relaxation of the clean face in the DFT code (9 atoms): 10 s on 16 vCPUs (Intel Xeon).", "r²SCAN relaxation, 3 runs (81 to 82 atoms): 11 to 12 s each on one H100.", "r²SCAN single point, with a search for lower electronic states, in the DFT code, 3 runs (81 to 82 atoms): 26 to 29 s each on one H100.", "PBEsol single point, with a search for lower electronic states, in the DFT code, 3 runs (81 to 82 atoms): 13 to 20 s each on one H100.", "RPBE single point, with a search for lower electronic states, in the DFT code, 3 runs (81 to 82 atoms): 15 to 16 s each on one H100.", "r²SCAN vibrations in the DFT code (81 atoms): 24 s on one H100.", "search for forms and paths on a learned potential (82 atoms): 931 s on 16 vCPUs (AMD EPYC).", "r²SCAN single points on proposed structures in the DFT code (82 atoms): 146 s on 16 vCPUs (AMD EPYC).", "r²SCAN climbing-image elastic band in the DFT code, 2 runs (82 atoms): 32 to 36 s each on one H100.", "r²SCAN vibrations, for some of the atoms, in the DFT code, 5 runs (82 atoms): 76 to 117 s each on one H100."]}